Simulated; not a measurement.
{"formula": "CsAg2AsO4", "space_group": "I-42m", "property": "orbital make-up of the electronic states", "method": {"name": "r²SCAN, with Löwdin's projections of the states", "program": "our DFT code", "known_error": "In our tests on 61 crystals, our DFT code and VASP agreed within 0.05 eV on a centre and 1 point on a share nine times in ten, but another choice of orbitals often changes a share by 10 to 60% of itself, and typically moves a centre by 0.1 eV, or by 0.3 for an early metal's d and 0.7 for a metal's p."}, "notes": ["Our DFT code projects the states on free atoms' orbitals, made orthogonal by Löwdin's method, and our own script averages over energy, so counts and shares are approximate.", "A shell's centre is the mean energy of the middle 80% of its filled states, over all its element's atoms, and its marks are the means around their 10% and 90% points. Its count includes its share of the bonds, so a formally empty shell has one too.", "What a shell has below the lowest energy that is counted, as in the 2s bands of N, O and F, is left out, so its count can be short.", "Energies are from the valence-band top, and states are counted down to −12 eV, or −17 for Cs 5p and As 4s. A shell may have gaps between its marks, so its centre is a mean and needn't be a level. Weight in a distant band can pull a mark far out, and the centre too.", "The shares of the highest filled and the lowest empty state are means over any states that are degenerate with them. Those within 0.3 eV can differ, since a flatter band nearby can outweigh that state.", "The empty d shell of Cs isn't projected on, so the other atoms' shares take in part of that weight.", "These states are calculated without spin–orbit coupling, which would split Cs 5p.", "The remaining notes are on the crystal's structure and ground state.", "r²SCAN puts Cu's and Ag's filled d levels too high, so such a compound's gap is typically 0.8 to 1.5 eV too narrow, and can close."], "caution": "Some of these results are doubtful; see the notes after them.", "structure": {"cell": {"a": 5.926, "c": 7.656}, "sites": [["Cs", "2a", 0, 0, 0], ["Ag", "4d", 0, 0.5, 0.25], ["As", "2b", 0, 0, 0.5], ["O", "8i", 0.1657, 0.1657, 0.3712]], "relaxed_in": "r²SCAN", "starting_structure": "a calculated one from the Open Quantum Materials Database"}, "values": {"filled_shells": {"Cs 5p": {"electrons_per_atom": 5.9, "centre_eV": -6.99, "lower_mark_eV": -7.3, "upper_mark_eV": -4.8}, "Ag 4d": {"electrons_per_atom": 9.9, "centre_eV": -1.94, "lower_mark_eV": -3.5, "upper_mark_eV": -0.8}, "As 4s": {"electrons_per_atom": 0.5, "centre_eV": -8.99, "lower_mark_eV": -9.0, "upper_mark_eV": -7.6}, "As 4p": {"electrons_per_atom": 1.2, "centre_eV": -5.23, "lower_mark_eV": -6.1, "upper_mark_eV": -2.9}, "O 2p": {"electrons_per_atom": 5.1, "centre_eV": -3.12, "lower_mark_eV": -6.3, "upper_mark_eV": -0.9}}, "shares_within_0.3_eV_of_the_valence_band_top_percent": {"O 2p": 50, "Ag 4d": 47, "the rest": 2}, "shares_within_0.3_eV_of_the_conduction_band_bottom_percent": {"O 2p": 6, "As 4s": 3, "Ag 4d": 2, "the rest": 89}, "shares_of_the_highest_filled_state_percent": {"O 2p": 52, "Ag 4d": 46, "the rest": 1}, "shares_of_the_lowest_empty_state_percent": {"As 4s": 3, "O 2p": 2, "Ag 4d": 2, "the rest": 93}}, "ground_state": {"method": "r²SCAN", "program": "our DFT code", "energy_above_hull_meV_per_atom": 5, "magnetic_order": "none"}, "notes_on_the_results": {"notes": ["The highest energy at which Cs 5p holds most of the states is −6.79 eV, and the next band begins 0.85 eV above that.", "The rest of the states lies in shells that aren't named, such as most elements' outer s, or in no orbital, as between the atoms. At the conduction-band bottom it is so large that the named shells are a poor description. Most metals' empty p shells aren't projected on, so their neighbours' counts and shares take in part of that weight."]}, "run_times": {"this_property": ["Our DFT code, r²SCAN single point with density of states (8 atoms, 6×6×6 k-mesh, 13×13×13 k-mesh for the density of states): 32 s on 16 vCPUs (Intel Xeon)."]}}